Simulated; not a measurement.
{"formula": "TlBiHg2Br8", "space_group": "P-1", "property": "relaxed structure and formation energy", "method": {"name": "r²SCAN+rVV10", "program": "dft", "known_error": "On layered crystals in our tests, it missed measured formation enthalpies by 0.08 eV per atom and volumes by 1.9% on average. Its competing phases and elements may have used any of our builds. Put on one zero, their energies agreed within 0.13 meV per atom in nine of ten, but about one magnetic run in fifty ended in another state."}, "notes": ["The values with spin–orbit coupling rest on a further run, with no atom moved. All the others leave it out. In our tests on four compounds of Pb, formation energies lay 0.12 eV per atom below measured enthalpies on average without the coupling, and 0.03 below with it.", "The hull is built from a list of measured and predicted phases of these elements, in the same method. Most of those were relaxed by a learned potential and then loosely by DFT, which in a few left the potential's cell as it was.", "Without spin–orbit coupling, which lowers free atoms of Tl, Pb, Bi and Po, the cohesive energy is too high.", "A label such as Br1 counts that element's sites, in the structure's order.", "Our list of phases has no other structure of this formula, so none was compared."], "caution": "Some of these results are doubtful; see the notes after them.", "values": {"formation_energy_eV_per_atom": -0.661, "energy_above_hull_meV_per_atom": 54, "cohesive_energy_eV_per_atom": 2.18, "band_gap_eV": 2.24, "gap_is_direct": true, "least_direct_gap_eV": 2.24, "density_g_per_cm3": 5.96, "volume_Å3_per_atom": 33.74, "magnetic_order": "none", "formation_energy_with_spin_orbit_eV_per_atom": -0.612, "band_gap_with_spin_orbit_eV": 2.21, "least_direct_gap_with_spin_orbit_eV": 2.21, "dimensions_of_bonding": 2, "is_polar": false, "nearest_neighbours_Å": {"Hg–Br": 2.52, "Bi–Br": 2.84, "Tl–Br": 3.29}, "neighbours": {"Tl": "6 Br (2 at 3.29, 2 at 3.32 and 2 at 3.49 Å) [TlBr₆ octahedron, angles 71 to 109°]", "Bi": "6 Br (2 at 2.84, 2 at 2.87 and 2 at 2.90 Å) [BiBr₆ octahedron, angles 86 to 94°]", "Hg": "5 Br at 2.52 to 3.12 Å", "Br1 and Br2": "1 Hg at 2.87 to 3.05 Å, 1 Bi at 2.84 to 2.90 Å and 1 Tl at 3.29 to 3.49 Å", "Br3": "1 Hg at 2.58 Å and 1 Bi at 2.87 Å (Hg–Br–Bi 90°)", "Br4": "2 Hg at 2.52 and 3.12 Å and 1 Tl at 3.32 Å"}, "shortest_distances_of_other_pairs_Å": {"Bi–Hg": 3.86}, "lowest_mixture_of_other_formulas": [{"formula": "HgBr2", "space_group": "Cmc2_1", "share_of_atoms": 0.5, "formation_energy_eV_per_atom": -0.542, "structure_is_from": "the Materials Project"}, {"formula": "Tl2BiBr5", "space_group": "Pnma", "share_of_atoms": 0.333, "formation_energy_eV_per_atom": -0.925, "structure_is_by_analogy": true}, {"formula": "BiBr3", "space_group": "C2/m", "share_of_atoms": 0.167, "formation_energy_eV_per_atom": -0.814, "structure_is_from": "the Materials Project"}], "energy_above_that_mixture_meV_per_atom": 54}, "structure": {"cell": {"a": 6.766, "b": 6.976, "c": 9.633, "alpha": 112.97, "beta": 91.76, "gamma": 102.75}, "sites": [["Tl", "1a", 0, 0, 0], ["Bi", "1b", 0, 0, 0.5], ["Hg", "2i", 0.4826, 0.2306, 0.7966], ["Br", "2i", 0.0849, 0.7101, 0.2109], ["Br", "2i", 0.1626, 0.7999, 0.6674], ["Br", "2i", 0.4051, 0.2701, 0.547], ["Br", "2i", 0.4855, 0.2766, 0.0699]], "relaxed_in": "r²SCAN+rVV10", "before_relaxation": {"source": "a calculated one from the Alexandria database", "space_group": "P-1", "cell": {"a": 6.97, "b": 8.059, "c": 9.638, "alpha": 111.08, "beta": 90.95, "gamma": 97.6}, "sites": [["Tl", "1a", 0, 0, 0], ["Bi", "1b", 0, 0, 0.5], ["Hg", "2i", 0.4428, 0.2596, 0.8012], ["Br", "2i", 0.1662, 0.794, 0.2267], ["Br", "2i", 0.2323, 0.8767, 0.6811], ["Br", "2i", 0.3092, 0.3068, 0.5651], ["Br", "2i", 0.4028, 0.306, 0.0763]]}}, "notes_on_the_results": {"notes": ["DFT reaches this structure both by itself and after a learned potential has taken the relaxation's first steps. No distortion of lower symmetry was looked for, except any that an order of spins or orbitals brings, so the crystal may be unstable against one.", "The crystal's relaxation moved far from the starting structure.", "Through its 6 Br, Tl shares edges with 2 Bi and 2 Hg, and corners with 4 Hg. Through its 6 Br, Bi shares edges with 2 Tl and 2 Hg, and corners with 2 Hg. Through its 5 Br, Hg shares edges with 1 Tl, 1 Bi and 1 Hg, and corners with 2 Tl and 1 Bi.", "The strongest bonds, judged by their lengths, form layers, and the shortest contact between those is Hg–Br at 3.12 Å.", "The formation energy is relative to hcp Tl, rhombohedral Bi, solid Hg and solid Br₂.", "No moments survive from a start with parallel spins.", "The band gap is direct, at Γ.", "Spin–orbit coupling narrows the gap in r²SCAN+rVV10 little, if at all. In our tests on such compounds of Pb, Bi or Po, that gap was typically 20 to 30% narrower than HSE06's, which may itself be too wide."]}, "run_times": {"relaxation_and_ground_state": ["The learned potential PET-MAD, first guess at the structure, which DFT may not use (12 atoms): 14 s on 4 vCPUs (AMD EPYC).", "r²SCAN+rVV10 single point, 2 runs (12 atoms, 24 k-points, spin-polarised): 6 to 8 s each on 16 vCPUs.", "r²SCAN+rVV10 single point (12 atoms, 18 k-points): 6 s on 4 vCPUs (AMD EPYC).", "r²SCAN+rVV10 relaxation, 5 runs (12 atoms): from 5 s (24 k-points, 2 steps) to 18 s (18 k-points, 10 steps) on 16 vCPUs, summing to 56 s.", "r²SCAN+rVV10 single point with band energies, 3 runs (12 atoms, 24 k-points): from 8 s (bands at 15 k-points) to 15 s (bands at 104 k-points) on 16 vCPUs (Intel Xeon), summing to 33 s.", "r²SCAN+rVV10+SOC single point with band energies (12 atoms, 18 k-points, bands at 12 k-points): 14 s on 16 vCPUs (Intel Xeon).", "Together these used 33 vCPU-minutes."]}}